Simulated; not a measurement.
{"formula": "La3Mn2Sb3O14", "space_group": "R-3m", "property": "relaxed structure and formation energy", "method": {"name": "r²SCAN+U (U = 1.7 eV on Mn)", "program": "dft", "known_error": "On oxides and halides with a U in our tests, it missed measured formation enthalpies by 0.03 eV per atom and volumes by 1% on average. Its competing phases and elements may have used any of our builds. Put on one zero, their energies agreed within 0.13 meV per atom in nine of ten, but about one magnetic run in fifty ended in another state."}, "notes": ["The values with spin–orbit coupling rest on a further run, with no atom moved and the spins started along c. All the others leave it out.", "The hull is built from a list of measured and predicted phases of these elements, in the same method. Most of those were relaxed by a learned potential and then loosely by DFT, which in a few left the potential's cell as it was.", "The energies of the metals with a U, and of O₂, F₂ and Cl₂, each have a shift that is fitted to measured formation enthalpies.", "A label such as Mn1 counts that element's sites, in the structure's order.", "Our list of phases has no other structure of this formula, so none was compared.", "In our tests on oxides of divalent Mn or Ni, the gap in r²SCAN with a U was mostly too narrow, by up to 1.8 eV.", "r²SCAN+U can choose the wrong magnetic order, or give one to a crystal that really has none."], "caution": "Some of these results are doubtful; see the notes after them.", "values": {"formation_energy_eV_per_atom": -2.596, "energy_above_hull_meV_per_atom": 0, "band_gap_eV": 1.59, "gap_is_direct": true, "least_direct_gap_eV": 1.59, "density_g_per_cm3": 6.29, "volume_Å3_per_atom": 13.38, "magnetic_order": "ferrimagnetic", "kind_of_order_is_decided_in_this_method": false, "net_moment_μB_per_formula_unit": 0.0, "formation_energy_with_spin_orbit_eV_per_atom": -2.591, "band_gap_with_spin_orbit_eV": 1.59, "dimensions_of_bonding": 3, "is_polar": false, "nearest_neighbours_Å": {"Sb–O": 1.94, "Mn–O": 2.01, "La–O": 2.38}, "neighbours": {"La": "8 O (2 at 2.38, 4 at 2.55 and 2 at 2.68 Å)", "Mn1": "8 O (2 at 2.01 and 6 at 2.67 Å, the nearest two 180° apart)", "Mn2": "6 O at 2.19 Å [MnO₆ octahedron, angles 81 to 99°]", "Sb": "6 O (2 at 1.94 and 4 at 2.02 Å) [SbO₆ octahedron, angles 85 to 95°]", "O1": "1 Mn at 2.01 Å and 3 La at 2.38 Å", "O2": "2 Sb at 2.02 Å (139° apart), 1 Mn at 2.67 Å and 1 La at 2.68 Å", "O3": "1 Sb at 1.94 Å, 1 Mn at 2.19 Å (Sb–O–Mn 126°) and 2 La at 2.55 Å"}, "shortest_distances_of_other_pairs_Å": {"La–Mn": 3.69, "La–Sb": 3.69, "Mn–Sb": 3.69, "La–La": 3.78, "Sb–Sb": 3.78}, "lowest_mixture_of_other_formulas": [{"formula": "LaSbO4", "space_group": "P2_1/c", "share_of_atoms": 0.623, "formation_energy_eV_per_atom": -2.679, "structure_is_from": "the Materials Project"}, {"formula": "Mn3O4", "space_group": "I4_1/amd", "share_of_atoms": 0.182, "formation_energy_eV_per_atom": -2.061}, {"formula": "La3Sb5O12", "space_group": "I-43m", "share_of_atoms": 0.13, "formation_energy_eV_per_atom": -2.456, "structure_is_from": "the Materials Project"}, {"formula": "LaMnO3", "space_group": "Pnma", "share_of_atoms": 0.065, "formation_energy_eV_per_atom": -3.01, "structure_is_from": "the Materials Project"}], "energy_above_that_mixture_meV_per_atom": -37}, "structure": {"cell": {"a": 7.566, "c": 17.813}, "sites": [["La", "9d", 0.5, 0, 0.5], ["Mn", "3a", 0, 0, 0], ["Mn", "3b", 0, 0, 0.5], ["Sb", "9e", 0.5, 0, 0], ["O", "6c", 0, 0, 0.1131], ["O", "18h", 0.1312, 0.8688, 0.6852], ["O", "18h", 0.1472, 0.8528, 0.4415]], "relaxed_in": "r²SCAN+U (U = 1.7 eV on Mn)", "before_relaxation": {"source": "a calculated one from the Materials Project", "space_group": "R-3m", "cell": {"a": 7.635, "c": 17.963}, "sites": [["La", "9d", 0.5, 0, 0.5], ["Mn", "3a", 0, 0, 0], ["Mn", "3b", 0, 0, 0.5], ["Sb", "9e", 0.5, 0, 0], ["O", "6c", 0, 0, 0.1148], ["O", "18h", 0.1327, 0.8673, 0.6855], ["O", "18h", 0.1478, 0.8522, 0.4422]]}}, "notes_on_the_results": {"notes": ["A learned potential took the relaxation's first steps, and DFT finished it. Its relaxation looked for no distortion of lower symmetry, except any that an order of spins or orbitals brings. A separate calculation of its harmonic phonons, in the same method, gave an imaginary mode. That may mean that the crystal would distort at 0 K, but in a metal or a magnet it can also be only an error of that calculation. These values are for the structure as given.", "Through its 8 O, La shares edges with 4 La, 4 Mn and 4 Sb. Through its 8 O, Mn1 shares edges with 6 La and 6 Sb. Through its 6 O, Mn2 shares edges with 6 La, and corners with 6 Sb. Through its 6 O, Sb shares edges with 4 La and 2 Mn, and corners with 2 Mn and 4 Sb (Sb–O–Sb 139°).", "The formation energy is relative to double hcp La, Mn's fitted energy, rhombohedral Sb and O₂'s fitted energy.", "The relaxed crystal is itself among the listed phases, one from the Materials Project, and the Materials Project or the COD lists a sample in its space group.", "The magnetic order is undecided, since the lowest states are too close to rank with confidence.", "Occupations of the d shells' natural orbitals, out of 1 for each spin, with U = 1.7 eV on Mn: Mn1, majority 1.00 × 4, 0.96 and minority 0.11, 0.04 × 2, 0.02 × 2; Mn2, majority 1.00 × 2, 0.99 × 3 and minority 0.09 × 2, 0.03 × 2, 0.02.", "The band gap is direct, at Γ. Both edges of the gap belong to the spin of the negative moments."]}, "run_times": {"relaxation_and_ground_state": ["r²SCAN+U single point, 5 runs (22 atoms, spin-polarised): from 9 s (3×3×3 k-mesh, light settings) to 18 s (50 k-points, light settings) on 4 vCPUs (AMD EPYC), summing to 67 s.", "r²SCAN+U single point, 9 runs (spin-polarised): from 10 s (22 atoms, 5×5×5 k-mesh) to 50 s (44 atoms, 108 k-points) on 16 vCPUs (AMD EPYC), summing to 3.2 min.", "r²SCAN+U relaxation (22 atoms, 3×3×3 k-mesh, spin-polarised, 6 steps): 10 s on 16 vCPUs (AMD EPYC).", "r²SCAN+U single point with band energies, 3 runs (22 atoms, spin-polarised): from 5 s (3×3×3 k-mesh, bands at 12 k-points) to 20 s (6×6×6 k-mesh, bands at 32 k-points) on 16 vCPUs (AMD EPYC), summing to 39 s.", "r²SCAN+U+SOC single point with band energies (22 atoms, 3×3×3 k-mesh, bands at 12 k-points): 75 s on 16 vCPUs (AMD EPYC).", "Together these used 89 vCPU-minutes."]}}